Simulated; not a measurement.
{"formula": "C8H9N3O3", "space_group": "P2_1", "property": "refractive index and optical absorption", "method": {"name": "r²SCAN+rVV10 by independent particles, moved to HSE06's gap, without excitons, local fields, phonons or spin–orbit coupling", "program": "dft", "known_error": "In our tests on three crystals of molecules or rare-gas atoms the refractive index was 6 to 9% too high, partly because their relaxed cells are denser than the measured ones."}, "notes": ["Local fields, which are strong in a molecule or a molecular ion, would lower the index most along its bonds, and can halve the birefringence, though they hardly changed a carbonate's.", "The onsets rest on HSE06's gap, which is too narrow in such crystals, and leave out excitons, which lower a real edge and so take back much of that error, or reverse it. In our two tests, that gap lay 0.3 and 0.4 eV above the measured edge of absorption.", "Coordinates of k are in the reciprocal axes of the conventional cell."], "caution": "The crystal's structure or ground state is in some doubt; see the notes after the results.", "values": {"refractive_index_at_long_wavelengths": 1.77, "electronic_permittivity": 3.14, "refractive_index_at_589_nm": 1.82, "refractive_index_at_589_nm_by_polarisation": {"at 46° from a": 1.76, "along b": 1.82, "at 42° from c": 1.88}, "birefringence_at_long_wavelengths": 0.11, "birefringence_at_589_nm": 0.119, "abbe_number": null, "onset_of_direct_absorption_at_1_per_μm_eV": 3.81, "onset_above_band_gap_eV": 1.16, "onset_of_direct_absorption_at_10_per_μm_eV": 4.3, "direct_absorption_at_589_nm_per_μm": 0, "efficiency_of_an_ideal_solar_cell_0.5_μm_thick_by_direct_absorption_percent": 1.5}, "structure": {"cell": {"a": 6.463, "b": 4.968, "c": 12.904, "beta": 94.6}, "sites": [["C", "2a", 0.004, 0.0137, 0.3792], ["C", "2a", 0.035, 0.8379, 0.2982], ["C", "2a", 0.0637, 0.9684, 0.8255], ["C", "2a", 0.1118, 0.1445, 0.7358], ["C", "2a", 0.1766, 0.5, 0.5694], ["C", "2a", 0.1869, 0.0459, 0.9259], ["C", "2a", 0.2923, 0.1356, 0.6816], ["C", "2a", 0.3249, 0.3091, 0.5997], ["H", "2a", 0.1002, 0.4988, 0.1615], ["H", "2a", 0.1216, 0.163, 0.4009], ["H", "2a", 0.0879, 0.7557, 0.8097], ["H", "2a", 0.1754, 0.8518, 0.2577], ["H", "2a", 0.2012, 0.6351, 0.5056], ["H", "2a", 0.2102, 0.6482, 0.9698], ["H", "2a", 0.3094, 0.0839, 0.1067], ["H", "2a", 0.4663, 0.2919, 0.5607], ["H", "2a", 0.4911, 0.8694, 0.0866], ["O", "2a", 0.226, 0.2848, 0.9491], ["O", "2a", 0.4097, 0.408, 0.3539], ["O", "2a", 0.4521, 0.811, 0.7883], ["N", "2a", 0.2411, 0.8433, 0.9895], ["N", "2a", 0.3341, 0.8866, 0.0904], ["N", "2a", 0.4557, 0.9388, 0.7073]], "relaxed_in": "r²SCAN+rVV10", "starting_structure": "a measured one from the Crystallography Open Database"}, "ground_state": {"method": "r²SCAN+rVV10", "program": "dft", "energy_above_hull_meV_per_atom": 366, "magnetic_order": "none"}, "notes_on_the_results": {"notes": ["Every transition is moved up by 1.05 eV, which makes the least direct gap 2.65 eV, as in HSE06. That is also its band gap.", "The transition across r²SCAN+rVV10's least direct gap, at the zone-boundary point k = (0.5, 0, −0.5), is forbidden or nearly so: its Kane energy 2|p|²/m is under 0.01 eV. No transition at that point up to 3.0 eV higher has a mean Kane energy of 1 eV.", "Direct absorption that is under 1 per μm, but can still matter in a thick piece, begins at the least direct gap of 2.65 eV.", "The polarisations' onsets lie close together: their spread, from where one reaches 1 per μm to where all do, is 0.04 eV.", "Up to 10 eV, the mean ε₂, smoothed by 0.1 eV, has 5 peaks, of which the lowest in energy and the most prominent are 3.6 at 4.5 eV, 3.8 at 5.8 eV, 5.1 at 6.4 eV and 3.6 at 7.0 eV.", "The mean index rises by 0.0434 from 656 to 486 nm, for an Abbe number of 19.0, which doesn't count, since the crystal absorbs at or near those wavelengths.", "Sunlight (AM1.5G) offers 4.5 mA/cm² above the band gap of 2.65 eV, of which a film 500 nm thick on a mirror, with no reflection at its front, absorbs 0.7. With only the radiative loss of a perfect absorber with that gap, a film's efficiency would be 1.5%.", "The remaining notes are on the crystal's structure and ground state.", "Its volume ends 6% smaller than in the measured structure from which it began. The calculation leaves out thermal and zero-point expansion.", "In our tests on crystals of molecules, so narrow a gap in r²SCAN+rVV10 was typically 25 to 40% narrower than HSE06's, which may itself be too narrow."]}, "run_times": {"this_property": ["HSE06 single point with band energies (46 atoms, 30 k-points, bands at 6 k-points): 35 s on 16 vCPUs (AMD EPYC).", "r²SCAN+rVV10 single point with independent-particle optics (46 atoms, 48 k-points, 24-point k-mesh for the optics, 179 bands, k·p interpolation between the k-points): 30 s on 16 vCPUs (AMD EPYC).", "r²SCAN+rVV10 single point with independent-particle optics (46 atoms, 48 k-points, 1 k-point for the optics, 59 empty bands): 31 s on 16 vCPUs (AMD EPYC).", "Together these used 26 vCPU-minutes."]}}